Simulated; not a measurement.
{"formula": "Mn3SbTe3", "space_group": "P6_3/m", "property": "phonon spectrum", "method": {"name": "harmonic phonons by finite displacements in r²SCAN+rVV10", "program": "The DFT code for the forces and phonopy 4.13 for the interpolation, with our own scripts for the force constants and sums", "known_error": "In our tests on crystals that r²SCAN makes magnetic metals, the highest optical frequency at Γ, without any longitudinal shift, was typically 4% from the measured one and at worst 19% (12 crystals), but it gave a stable ferromagnet (hcp Co) a large imaginary mode in two programs."}, "notes": ["The force constants are from frozen waves at 4 distinct wavevectors, on a superlattice that is at least 8 Å across.", "The electrons are smeared by 0.15 eV, which weakens any anomaly that comes from the Fermi surface.", "The sums over the modes are given whether or not the crystal survives to each temperature, and leave out anharmonicity, thermal expansion, the electrons' part and the spins' part.", "The k-points can move a metal's low modes far: in our tests a denser mesh raised one by half in one metal, and made a large imaginary one real in another.", "An instability that the Fermi surface causes between the calculated wavevectors could be missed, as could a weak one to a uniform strain.", "The Debye temperature is that of a Debye spectrum with the same mean frequency, and can lie far from the usual one, which rests on the sound waves.", "The dispersion's lines are in the reciprocal axes of the conventional cell, and run from Γ up to the wave that doubles the primitive cell. A point with * is interpolated, which is least sure for the lowest branches, and can make a real mode imaginary. On a superlattice under 10 Å across, a low mode with * can be off by half or more, as one was in our test of HfVGe.", "The values leave out spin–orbit coupling.", "The remaining notes are on the crystal's structure and ground state.", "r²SCAN+rVV10 can give a metal moments that are too large, or that the real one lacks, and can choose the wrong order.", "r²SCAN's large moments on Mn made several metals' volumes over 5% too large in our tests."], "caution": "Some of these results are doubtful; see the notes after them.", "structure": {"cell": {"a": 10.388, "c": 4.027}, "sites": [["Mn", "6h", 0.4829, 0.1198, 0.25], ["Sb", "2c", "1/3", "2/3", 0.25], ["Te", "6h", 0.3512, 0.2946, 0.25]], "relaxed_in": "r²SCAN+rVV10", "starting_structure": "a calculated one, made by putting other elements into a structure from the Materials Project or the Crystallography Open Database and relaxing it with the learned potential PET-OMat"}, "values": {"has_imaginary_modes": null, "highest_frequency_cm-1": 211, "optical_frequencies_at_gamma_cm-1": [46, 56, 56, 58, 58, 61, 61, 61, 67, 69, 69, 77, 78, 79, 79, 96, 106, 106, 109, 109, 113, 155, 158, 158, 161, 162, 162, 167, 167, 169, 169, 169, 176, 182, 199, 204, 204, 210, 210], "frequencies_at_zone_boundary_cm-1": {"M": [21, 28, 32, 40, 41, 47, 54, 55, 58, 62, 65, 67, 73, 78, 78, 78, 83, 84, 97, 104, 104, 107, 112, 117, 156, 157, 158, 160, 161, 161, 165, 166, 166, 167, 172, 175, 190, 195, 203, 205, 209, 211], "L": [46, 46, 52, 52, 62, 62, 74, 74, 76, 76, 80, 80, 87, 87, 90, 90, 93, 93, 100, 100, 107, 107, 113, 113, 154, 154, 154, 154, 158, 158, 166, 166, 169, 169, 171, 171, 191, 191, 205, 205, 206, 206], "A": [49, 49, 49, 49, 64, 64, 71, 71, 71, 71, 80, 80, 89, 89, 89, 89, 95, 95, 102, 102, 105, 105, 105, 105, 154, 154, 154, 154, 159, 159, 166, 166, 172, 172, 172, 172, 190, 190, 205, 205, 205, 205]}, "dispersion_cm-1": {"(ζ, 0, 0)": {"ζ = 0": [0, 0, 0, 46, 56, 56, 58, 58, 61, 61, 61, 67, 69, 69, 77, 78, 79, 79, 96, 106, 106, 109, 109, 113, 155, 158, 158, 161, 162, 162, 167, 167, 169, 169, 169, 176, 182, 199, 204, 204, 210, 210], "ζ = 1/4*": [14, 18, 26, 38, 48, 53, 55, 58, 61, 61, 62, 65, 71, 78, 78, 78, 80, 81, 96, 104, 105, 109, 111, 116, 155, 158, 158, 161, 161, 162, 164, 166, 168, 168, 169, 177, 185, 198, 203, 204, 210, 210], "ζ = 1/2": [21, 28, 32, 40, 41, 47, 54, 55, 58, 62, 65, 67, 73, 78, 78, 78, 83, 84, 97, 104, 104, 107, 112, 117, 156, 157, 158, 160, 161, 161, 165, 166, 166, 167, 172, 175, 190, 195, 203, 205, 209, 211]}, "(ζ, ζ, 0)": {"ζ = 0": [0, 0, 0, 46, 56, 56, 58, 58, 61, 61, 61, 67, 69, 69, 77, 78, 79, 79, 96, 106, 106, 109, 109, 113, 155, 158, 158, 161, 162, 162, 167, 167, 169, 169, 169, 176, 182, 199, 204, 204, 210, 210], "ζ = 1/3*": [30, 30, 35, 35, 38, 44, 53, 60, 60, 62, 65, 65, 69, 78, 78, 78, 84, 84, 100, 100, 106, 110, 110, 118, 157, 158, 158, 159, 159, 163, 165, 165, 165, 167, 174, 174, 193, 193, 202, 208, 208, 211], "ζ = 1/2": [21, 28, 32, 40, 41, 47, 54, 55, 58, 62, 65, 67, 73, 78, 78, 78, 83, 84, 97, 104, 104, 107, 112, 117, 156, 157, 158, 160, 161, 161, 165, 166, 166, 167, 172, 175, 190, 195, 203, 205, 209, 211]}, "(0, 0, ζ)": {"ζ = 0": [0, 0, 0, 46, 56, 56, 58, 58, 61, 61, 61, 67, 69, 69, 77, 78, 79, 79, 96, 106, 106, 109, 109, 113, 155, 158, 158, 161, 162, 162, 167, 167, 169, 169, 169, 176, 182, 199, 204, 204, 210, 210], "ζ = 1/4*": [34, 34, 46, 54, 54, 55, 60, 60, 64, 64, 74, 79, 83, 83, 86, 86, 86, 87, 95, 103, 103, 111, 111, 111, 153, 159, 159, 161, 161, 165, 165, 165, 165, 169, 169, 170, 185, 195, 204, 204, 208, 208], "ζ = 1/2": [49, 49, 49, 49, 64, 64, 71, 71, 71, 71, 80, 80, 89, 89, 89, 89, 95, 95, 102, 102, 105, 105, 105, 105, 154, 154, 154, 154, 159, 159, 166, 166, 172, 172, 172, 172, 190, 190, 205, 205, 205, 205]}}, "density_of_states": {"bin_width_cm-1": 20, "percent_of_modes": [0, 4, 11, 16, 13, 12, 0, 9, 19, 5, 10]}, "mean_frequency_cm-1": 119, "mean_frequency_by_element_cm-1": {"Mn": 150, "Sb": 89, "Te": 97}, "debye_temperature_of_the_mean_frequency_K": 228, "widest_gap_cm-1": 33, "branch_groups": [{"branches": 24, "range_cm-1": [0, 118], "kinetic_energy_percent": {"Te": 59, "Sb": 23, "Mn": 18}}, {"branches": 18, "range_cm-1": [151, 211], "kinetic_energy_percent": {"Mn": 76, "Te": 22}}], "zero_point_energy_meV_per_atom": 22.1, "vibrational_free_energy_meV_per_atom": {"50 K": 21, "100 K": 14, "200 K": -13, "298 K": -51, "600 K": -214, "1000 K": -489}, "vibrational_entropy_J_per_K_mol_atoms": {"50 K": 7.1, "100 K": 17.9, "200 K": 32.9, "298 K": 42.3, "600 K": 59.5, "1000 K": 72.2}, "isochoric_heat_capacity_J_per_K_mol_atoms": {"50 K": 11.5, "100 K": 19.3, "200 K": 23.2, "298 K": 24.1, "600 K": 24.7, "1000 K": 24.9}, "isochoric_specific_heat_at_298_K_J_per_g_K": 0.253, "mean_on_site_force_constant_N_per_m": {"Mn": 81, "Sb": 63, "Te": 88}, "rms_displacement_along_one_axis_at_298_K_Å": null, "rms_displacement_along_one_axis_at_0_K_Å": null, "rms_displacement_by_axis_at_298_K_Å": null}, "ground_state": {"method": "r²SCAN+rVV10", "program": "dft", "energy_above_hull_meV_per_atom": 127, "magnetic_order": "antiferromagnetic"}, "notes_on_the_results": {"notes": ["The mode of 21 cm⁻¹ at M is within the calculation's noise of zero, and so might be imaginary.", "The zone's boundary is listed only where a wave doubles the cell. The softest mode there has 60% of its kinetic energy on Te, 24% on Mn and 16% on Sb, and moves the atoms mostly perpendicular to c.", "A mode at Γ or on the zone's boundary is too soft, beside the calculation's noise, to be sure of its frequency or that it's real, so the displacements are unsettled and may be far off, and the sums at 50 to 200 K are less sure than the rest.", "The forces are those of its calculated antiferromagnetic order at 0 K.", "The remaining notes are on the crystal's structure and ground state.", "Against the structure on which the magnetic orders were first compared, the lowest one's relaxation strains the crystal by up to 1.7% and shifts atoms by up to 0.12 Å."]}, "run_times": {"this_property": ["r²SCAN+rVV10 single point, 40 runs (spin-polarised): from 29 s (14 atoms, 160 k-points) to 4.3 min (28 atoms, 80 k-points) on 16 vCPUs, summing to 91 min.", "phonopy, phonon spectrum and thermal properties from given force constants (14 atoms): 1 s on 4 vCPUs (AMD EPYC).", "phonopy, phonon density of states from given force constants (14 atoms): 2 s on 4 vCPUs (AMD EPYC).", "phonopy, phonon dispersion from given force constants (14 atoms): 1 s on 4 vCPUs (AMD EPYC).", "Together these used 24 vCPU-hours."]}}